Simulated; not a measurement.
{"formula": "Ta2Cr3Ga", "space_group": "R-3m", "property": "Bader charges", "method": {"name": "r²SCAN, with Bader's analysis of the density", "program": "our DFT code", "known_error": "In our tests on over 100 crystals, our DFT code's and VASP's mean charges of an element differed by 0.01 e in the median, and by about 0.3 e at most, in perchlorates, where our DFT code's match a calculation with all the electrons."}, "notes": ["A Bader charge is not an oxidation state: in a salt it's usually smaller, and in an alloy it also counts how the atoms share the space.", "Our own script averages the atoms' charges, and gives any maximum of the density on a bond between two like atoms of a non-metal or metalloid to those atoms.", "Electrons between the atoms, as in an electride, count as an atom's unless the density has a maximum there.", "The values leave out spin–orbit coupling.", "The remaining notes are on the crystal's structure and ground state.", "r²SCAN puts the magnetic metals Cr, Fe and Co too low in energy beside many of their compounds, so one that has been made can seem unstable, most of all where that element is among its competing phases."], "structure": {"cell": {"a": 4.817, "c": 12.466}, "sites": [["Ta", "6c", 0, 0, 0.3779], ["Cr", "9d", 0.5, 0, 0.5], ["Ga", "3a", 0, 0, 0]], "relaxed_in": "r²SCAN", "starting_structure": "a calculated one from the Alexandria database"}, "values": {"mean_charges_e": {"Ta": 0.64, "Cr": -0.18, "Ga": -0.72}, "mean_basin_volumes_Å3": {"Ta": 15.8, "Cr": 12.5, "Ga": 14.3}}, "ground_state": {"method": "r²SCAN", "program": "our DFT code", "energy_above_hull_meV_per_atom": 88, "magnetic_order": "none"}, "run_times": {"this_property": ["Our DFT code, r²SCAN single point with Bader charges (6 atoms, 10×10×10 k-mesh): 21 s on 4 vCPUs (AMD EPYC)."]}}